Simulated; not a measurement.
{"molecule": "MoCl(NCMe)2", "what": "The cross section and rate for the ionisation of bis(acetonitrile)chloromolybdenum by electrons, with its polarisability, in the gas", "formula": "C4H6ClMoN2", "ligands": {"NCMe": "acetonitrile"}, "about": "Each species is calculated as one molecule in vacuum, in its lowest form found. Molecules are chosen to fill series, and some have never been made.", "note": "MoCl(NCMe)2 has 2 further Mo–C contacts at a bonding distance (1.99 Å).", "series": ["The ions of MoClL2 (L neutral), in the gas", "The ions of MoClₙ(NCMe)2, in the gas", "The ions of MoCl(NCMe)ₙ, in the gas"], "method": {"structure": "The lowest form found of the neutral, a doublet, from starts that the learned potential OrbMol-v2 proposed. It was relaxed in ωB97X-D3(BJ), in PySCF.", "cross_section": "The binary-encounter-Bethe (BEB) model of Kim and Rudd (Phys. Rev. A 50, 3954), a formula with no fitted constant, on the binding and kinetic energies of Hartree–Fock orbitals from PySCF 2.15.1. Those are in def2-TZVP. The level with the largest share (48%) of the orbital that ωB97X-D3(BJ)'s ion lacks is moved to ωB97M-V's vertical ionisation energy, as is any that lies above that, and the others keep Hartree–Fock's energies, which are often too deep. The rates depend strongly on those levels, so they're rougher than the peak. It's the total over all the ions that a collision gives, but leaves out excitation followed by autoionisation. Orbitals of like energies are listed together. Atoms beyond Ne have that basis uncontracted, and SBKJC core potentials, after Huo and Kim (Chem. Phys. Lett. 319, 576). Ionisation from those cores is left out.", "on_G₀W₀'s_levels": "The same sum, on ωB97X-D3(BJ)'s orbitals in that basis, with their binding energies from PySCF's G₀W₀ (density-fitted, by analytic continuation), and with no level moved. Each estimates a band of the photoelectron spectrum, without spin–orbit coupling, though beyond about 20 eV a real band often breaks up into satellites. Levels that DFT puts deeper than 40 eV only keep DFT's energies, and are marked so. A level's make-up is Löwdin's, in the free atoms' orbitals. Each spin has levels of its own, which only roughly stand for the ion's multiplets.", "dipole_and_polarisability": "ωB97M-V without its VV10 term, in PySCF, with all electrons in x2c-TZVPPall and diffuse functions. The polarisability is the electronic part alone, from the dipole in small static fields."}, "checks_against_measurements": ["On 1 measured peak cross section of a transition metal's compound, BEB on Hartree–Fock's levels is off by 0.30 Å² (2.0%), but that is too few to judge. BEB on G₀W₀'s levels is off by 9.7%.", "The rates, and the cross sections away from the peak, aren't checked.", "On 23 measured first photoelectron bands of transition metals' compounds (mostly closed shells), G₀W₀ is off by a mean of 0.25 eV (2.6%) and at most 0.7 eV, which passes the limit of 5% that was set beforehand. Their deeper levels aren't checked.", "On 16 measured polarisabilities (of hydrides, halides, three metallocenes and OsO4), ωB97M-V is off by a mean of 0.31 Å³ (3.6%), which passes the limit of 6% that was set beforehand, as do its trends. It had no case like this one, so this counts as unchecked."], "vertical_ionisation_energy_eV": {"ωB97M-V": 7.7, "PBE0-D3(BJ)": 7.71, "r²SCAN-D4": 7.6, "B2GP-PLYP-D3(BJ)": 7.64, "CCSD(T)": 7.71}, "Hartree–Fock_orbitals_[binding_eV,kinetic_eV,electrons]": [[9.8, 45.2, 2], [10.1, 49.4, 2], [10.4, 47.5, 1, "moved to the ionisation energy"], [12.1, 29.1, 2], [12.4, 23.1, 1], [12.6, 35.6, 1], [12.9, 31.8, 3], [13.1, 28.2, 1], [13.9, 38.1, 2], [14.1, 42.3, 1], [14.3, 30.6, 2], [14.5, 38.0, 1], [16.2, 43.0, 4], [16.6, 27.2, 4], [16.9, 26.5, 2], [17.2, 30.8, 2], [19.5, 43.2, 4], [27.6, 38.0, 4], [28.7, 15.8, 2], [33.1, 56.1, 3], [33.6, 55.5, 1], [49.3, 50.7, 1], [51.2, 49.1, 2], [53.4, 49.4, 3], [82.1, 33.0, 1], [84.4, 32.7, 1], [307.0, 435.9, 8], [424.1, 602.1, 4]], "BEB_cross_section_Å²": {"8 eV": 0.0272, "10 eV": 0.237, "12 eV": 0.836, "15 eV": 2.56, "20 eV": 6.57, "30 eV": 12.7, "50 eV": 18.0, "70 eV": 19.3, "100 eV": 19.0, "200 eV": 15.3, "500 eV": 9.09, "1000 eV": 5.53}, "its_peak": {"eV": 78, "Å²": 19.4}, "BEB_rate_coefficient_for_Maxwellian_electrons_m³_per_s": {"kT = 2 eV": {"value": 5.2e-16, "with_the_methods'_highest_and_lowest_ionisation_energies": [5.2e-16, 5.4e-16]}, "kT = 3 eV": {"value": 3.8e-15, "with_the_methods'_highest_and_lowest_ionisation_energies": [3.8e-15, 3.9e-15]}, "kT = 5 eV": {"value": 2.4e-14, "with_the_methods'_highest_and_lowest_ionisation_energies": [2.4e-14, 2.5e-14]}, "kT = 10 eV": {"value": 1.3e-13, "with_the_methods'_highest_and_lowest_ionisation_energies": [1.3e-13, 1.3e-13]}}, "on_G₀W₀'s_levels": {"G₀W₀_levels_[binding_eV,kinetic_eV,electrons,make-up]": [[7.8, 51.0, 1, "72% Mo 4d"], [8.8, 47.6, 2, "38% Mo 4d, 32% N 2p"], [9.0, 50.7, 1, "41% Mo 4d, 37% N 2p"], [9.1, 45.3, 1, "42% Mo 4d, 23% N 2p"], [11.4, 27.5, 2, "76% Cl 3p"], [11.6, 24.4, 1, "85% Cl 3p"], [11.9, 37.8, 2, "40% N 2p, 30% C 2p"], [12.0, 31.7, 2, "51% Cl 3p, 20% N 2p"], [12.1, 33.5, 1, "41% Cl 3p, 24% N 2p"], [12.9, 38.5, 4, "33% N 2p, 27% C 2p"], [13.4, 32.2, 2, "25% Cl 3p, 22% C 2p"], [13.9, 46.3, 2, "40% N 2p, 25% C 2p"], [14.3, 43.2, 2, "34% C 2p, 30% N 2p"], [15.5, 27.5, 4, "60% C 2p, 24% H 1s"], [15.7, 29.5, 4, "59% C 2p, 22% H 1s"], [17.3, 42.7, 4, "39% C 2p, 20% C 2s"], [24.1, 16.0, 2, "91% Cl 3s"], [24.2, 39.2, 4, "46% C 2s, 25% H 1s"], [27.9, 56.8, 4, "40% N 2s, 28% C 2s"], [44.8, 50.5, 1, "98% Mo 4p", "DFT's"], [46.5, 49.4, 5, "96% Mo 4p", "DFT's"], [73.2, 33.1, 2, "95% Mo 4s", "DFT's"], [280.9, 435.4, 8, "99% C 1s", "DFT's"], [392.7, 601.4, 4, "100% N 1s", "DFT's"]], "BEB_cross_section_Å²": {"8 eV": 0.0146, "10 eV": 0.468, "12 eV": 1.27, "15 eV": 3.74, "20 eV": 8.75, "30 eV": 15.7, "50 eV": 21.2, "70 eV": 22.4, "100 eV": 21.8, "200 eV": 17.4, "500 eV": 10.2, "1000 eV": 6.19}, "its_peak": {"eV": 74, "Å²": 22.4}, "BEB_rate_coefficient_for_Maxwellian_electrons_m³_per_s": {"kT = 2 eV": 7.7e-16, "kT = 3 eV": 5.4e-15, "kT = 5 eV": 3.2e-14, "kT = 10 eV": 1.6e-13}, "agreement": "Its first level, at 7.82 eV, is 2% above ωB97M-V's vertical ionisation energy. Its peak is 16% above that on Hartree–Fock's levels, and its rate at kT = 3 eV is 41% above theirs."}, "in_ωB97M-V": {"dipole_moment_D": 4.55, "mean_polarisability_Å³": 17.1}, "atoms_in_ωB97X-D3(BJ)_Å": "Mo 0.000 0.000 0.000; Cl -0.778 -2.117 0.273; C 2.269 0.396 -2.460; C 1.605 0.289 -1.136; N 1.933 0.392 0.070; H 1.732 1.122 -3.087; H 3.322 0.698 -2.356; H 2.213 -0.578 -2.969; C -1.718 1.892 -2.197; C -1.137 1.321 -0.955; N -1.177 1.560 0.275; H -2.394 1.150 -2.650; H -2.275 2.818 -1.989; H -0.919 2.091 -2.925", "run_times": ["ωB97X-D3(BJ) relaxations of a neutral species, with its vibrations, and its single points in four functionals and with spin–orbit coupling, and its ions at that structure, its Hartree–Fock orbitals and its dipole in small fields, in PySCF (14 atoms): 3,704 s on 8 vCPUs (Intel Xeon).", "ωB97X-D3(BJ) single points of a neutral and its cation, with the neutral's Hartree–Fock orbitals and G0W0 levels, in PySCF (14 atoms): 214 s on 8 vCPUs (Intel Xeon)."]}